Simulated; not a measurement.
{"formula": "Ni3Cu", "space_group": "R-3m", "property": "orbital make-up of the electronic states", "method": {"name": "r²SCAN, with Löwdin's projections of the states", "program": "our DFT code", "known_error": "In our tests on 61 crystals, our DFT code and VASP agreed within 0.05 eV on a centre and 1 point on a share nine times in ten, but another choice of orbitals often changes a share by 10 to 60% of itself, and typically moves a centre by 0.1 eV, or by 0.3 for an early metal's d and 0.7 for a metal's p."}, "notes": ["Our DFT code projects the states on free atoms' orbitals, made orthogonal by Löwdin's method, and our own script averages over energy, so counts and shares are approximate.", "A shell's centre is the mean energy of the middle 80% of its filled states, over all its element's atoms, and its marks are the means around their 10% and 90% points. Its count includes its share of the bonds, so a formally empty shell has one too.", "Energies are from the Fermi level, and states are counted down to −12 eV. A shell may have gaps between its marks, so its centre is a mean and needn't be a level. Weight in a distant band can pull a mark far out, and the centre too.", "Densities of states are of both spins, and are converged to about 5%, except beside narrow peaks and in dips. Those at the Fermi level are averaged over about 0.1 eV, so beside a steep edge they take in its tail.", "The rest of the states lies in shells that aren't named, such as most elements' outer s, or in no orbital, as between the atoms. Most metals' empty p shells aren't projected on, so their neighbours' counts and shares take in part of that weight.", "The remaining notes are on the crystal's structure and ground state.", "r²SCAN can give a metal moments that are too large, or that the real one lacks, and can choose the wrong order."], "values": {"filled_shells": {"Ni 3d": {"electrons_per_atom": 8.9, "centre_eV": -1.85, "lower_mark_eV": -3.9, "upper_mark_eV": -0.4}, "Cu 3d": {"electrons_per_atom": 9.7, "centre_eV": -2.97, "lower_mark_eV": -4.4, "upper_mark_eV": -1.2}}, "states_at_the_fermi_level_per_eV_per_atom": 1.02, "mean_states_per_eV_per_atom_in_ranges_from_the_fermi_level": {"−1.5 to 0 eV": 2.36, "−0.3 to 0 eV": 1.47, "0 to 0.3 eV": 0.8, "0 to 1.5 eV": 0.53}, "shares_at_the_fermi_level_percent": {"Ni 3d": 86, "Cu 3d": 4, "the rest": 10}, "states_at_the_fermi_level_per_eV_per_atom_of_its_element": {"Ni 3d": 1.17, "Cu 3d": 0.17}}, "structure": {"cell": {"a": 7.865, "c": 2.408}, "sites": [["Ni", "9d", 0.5, 0, 0.5], ["Cu", "3b", 0, 0, 0.5]], "relaxed_in": "r²SCAN", "starting_structure": "a calculated one from the Alexandria database"}, "ground_state": {"method": "r²SCAN", "program": "our DFT code", "energy_above_hull_meV_per_atom": 123, "magnetic_order": "ferromagnetic"}, "notes_on_the_results": {"notes": ["Within 1.5 eV of the Fermi level the density of states, per eV and atom and averaged over about 0.1 eV, is highest (3.45) at −1.05 eV. It stays above half of that from −1.43 to −0.23 eV. Within 1.5 eV of the Fermi level it is lowest (0.31) at the upper end of that range.", "The remaining notes are on the crystal's structure and ground state.", "The search of magnetic orders also led to another form, with space group C2/m and 10.78 Å³ per atom, which is 9 meV per atom lower.", "Another structure of this formula, one from Alexandria in space group R-3m too but with its atoms arranged differently, lies 98 meV per atom below the crystal."]}, "run_times": {"this_property": ["Our DFT code, r²SCAN single point with density of states (4 atoms, 15×15×15 k-mesh, 29×29×29 k-mesh for the density of states, spin-polarised): 72 s on 16 vCPUs (Intel Xeon)."]}}